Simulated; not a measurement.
{"series": "H, at the dangling bond that H162 leaves in a stack of Si₃N₄ on the polar faces of Al₀.₂₅Ga₀.₇₅N, and in stacks of the same bonding, by the channel's share of Al", "what_changes": "the channel's share of Al", "about": "These values are gathered from the members' own records, and the series may have further members that aren't given here. A pair of members is compared in the methods that have both. The methods disagree on it if two put it in opposite orders, each by more than any stated margin, and it's otherwise too close to tell if one is within that margin. Signs are counted likewise. A percentage is null where the mean size is within the margin. Agreement between methods doesn't show that they're right.", "quantities": [{"quantity": "the binding energy against the free atoms or radicals, in eV, with the Fermi level at mid-gap in the material that each member names", "methods_and_checks": [{"for": ["0%: a dangling bond on N, backed by three Ga, with GaN"], "about": "Plane-wave PAW DFT, with waves that fade out about a cutoff of 510 eV and end at 561, the one k-point (¼, ¼, ¼) and 0.01 eV of Gaussian smearing. The meta-GGA r²SCAN and the screened hybrid HSE06 each relaxed all the atoms, at a fixed lattice. The learned potential PET-MAD proposed the forms. Each defect is in its lowest held charge, and a group such as OH is whole unless a note says otherwise. A layer's band edges are calculated apart, in the same functional on a k-mesh, and lined up by the potential at its inner atoms. They are the bulk material's, and lack a thin layer's confinement, though a monolayer's are those of the lone sheet. A crystal's have r²SCAN's shift from spin–orbit coupling, which nothing else has, and a glass's lie in the tails of its bands. Against 10 measured activation energies of H₂'s reaction with dangling bonds and of the H's loss, with zero-point terms, HSE06 was 0.35 eV off on average (16% of their size). That missed our marks, but beat predicting no change between like cases. The others' mean misses were: HISS 0.36 eV (17%), r²SCAN 0.39 eV (18%). At the Si and Ge of a channel, its barriers counted from H₂ in the gas were on average 0.33 eV too low (21%), and its energies to free an H atom 0.48 eV too high (18%). Some of the measured barriers count from H₂ dissolved in the oxide, which could move that first error by 0.1 eV (6%) either way. Those are all in Si, SiGe, SiC or SiO₂, and no other material's, passivant's or step's energy was checked. r²SCAN's anharmonic X–H stretches were on average 2.6% from 12 measured ones, some of them on free surfaces. That failed our check, as it did no better between like cases than predicting no change. Against 10 measured levels of dangling bonds at Si and SiC under SiO₂, HSE06 was 0.58 eV off on average (28% of the gap). That failed our check, as it did no better between like cases than predicting no change. On Si its +1/0 levels were on average 0.31 eV too low (28%), and its 0/−1 levels 0.13 eV too high (12%). On SiC those of a C adatom over a second-layer C, which may not be the measured centre, were 2.01 eV too high (62%). On the hollow site, which was tried afterwards, its +1/0 level was 0.43 eV too low (13%), and its 0/−1 level 0.92 eV too high (28%). Against 46 measured levels of main-group defects in bulk crystals, placed in the middle of such stacks' channels, HSE06 gave a value for 43, and was 0.13 eV off on average (7% of the gap). That missed our marks, but beat predicting no change between like cases. Against 24 measured levels of transition metals placed likewise, HSE06 was 0.18 eV off on average (13% of the gap). That passed our check. Against 9 measured levels in insulators, which are less surely assigned, HSE06 gave a value for 7, and was 0.54 eV off on average (8% of the insulator's calculated gap), mostly too low. That missed our marks, but beat predicting no change between like cases. Against 36 measured valence offsets at insulators, HSE06 was 0.73 eV off on average (36% of their size), mostly too low. That missed our marks, but beat predicting no change between like cases. HSE06's isotropic hyperfine couplings were a median of 22% from 9 measured ones. That missed our marks, but beat predicting no change between like cases. For Si₃N₄ on the polar faces of GaN, the HSE06 barrier for holes from amorphous Si₃N₄ into GaN, at its (0001) face, is 0.10 eV (23%) over the median of 4 laboratories' measurements, which span 1.6 eV. For Si₃N₄ on the polar faces of GaN, the HSE06 barrier for holes from GaN into amorphous Si₃N₄, at its (000-1) face, is 0.51 eV (11% of the latter layer's calculated gap) under the median of 2 laboratories' measurements. At the nitride's K centre (a dangling bond on Si with three N behind it), HSE06 had the neutral's spin on that Si, as measured, at 6 of 6 sites, and the measured negative U at 2 of 6 sites (with no value at 1). The mean of its two levels was 1.22 eV too low (27% of the gap). This is no independent check. "}, {"for": ["25%: a dangling bond on N, backed by two Al and one Ga, with Al₀.₂₅Ga₀.₇₅N"], "about": "Plane-wave PAW DFT, with waves that fade out about a cutoff of 510 eV and end at 561, the one k-point (¼, ¼, ¼) and 0.01 eV of Gaussian smearing. The meta-GGA r²SCAN and the screened hybrid HSE06 each relaxed all the atoms, at a fixed lattice. The learned potential PET-MAD proposed the forms. Each defect is in its lowest held charge, and a group such as OH is whole unless a note says otherwise. A layer's band edges are calculated apart, in the same functional on a k-mesh, and lined up by the potential at its inner atoms. They are the bulk material's, and lack a thin layer's confinement, though a monolayer's are those of the lone sheet. A crystal's have r²SCAN's shift from spin–orbit coupling, which nothing else has, and a glass's lie in the tails of its bands. Against 10 measured activation energies of H₂'s reaction with dangling bonds and of the H's loss, with zero-point terms, HSE06 was 0.35 eV off on average (16% of their size). That missed our marks, but beat predicting no change between like cases. The others' mean misses were: HISS 0.36 eV (17%), r²SCAN 0.39 eV (18%). At the Si and Ge of a channel, its barriers counted from H₂ in the gas were on average 0.33 eV too low (21%), and its energies to free an H atom 0.48 eV too high (18%). Some of the measured barriers count from H₂ dissolved in the oxide, which could move that first error by 0.1 eV (6%) either way. Those are all in Si, SiGe, SiC or SiO₂, and no other material's, passivant's or step's energy was checked. r²SCAN's anharmonic X–H stretches were on average 2.6% from 12 measured ones, some of them on free surfaces. That failed our check, as it did no better between like cases than predicting no change. Against 10 measured levels of dangling bonds at Si and SiC under SiO₂, HSE06 was 0.58 eV off on average (28% of the gap). That failed our check, as it did no better between like cases than predicting no change. On Si its +1/0 levels were on average 0.31 eV too low (28%), and its 0/−1 levels 0.13 eV too high (12%). On SiC those of a C adatom over a second-layer C, which may not be the measured centre, were 2.01 eV too high (62%). On the hollow site, which was tried afterwards, its +1/0 level was 0.43 eV too low (13%), and its 0/−1 level 0.92 eV too high (28%). Against 46 measured levels of main-group defects in bulk crystals, placed in the middle of such stacks' channels, HSE06 gave a value for 43, and was 0.13 eV off on average (7% of the gap). That missed our marks, but beat predicting no change between like cases. Against 24 measured levels of transition metals placed likewise, HSE06 was 0.18 eV off on average (13% of the gap). That passed our check. Against 9 measured levels in insulators, which are less surely assigned, HSE06 gave a value for 7, and was 0.54 eV off on average (8% of the insulator's calculated gap), mostly too low. That missed our marks, but beat predicting no change between like cases. Against 36 measured valence offsets at insulators, HSE06 was 0.73 eV off on average (36% of their size), mostly too low. That missed our marks, but beat predicting no change between like cases. HSE06's isotropic hyperfine couplings were a median of 22% from 9 measured ones. That missed our marks, but beat predicting no change between like cases. For Si₃N₄ on the polar faces of Al₀.₂₅Ga₀.₇₅N, the HSE06 barrier for holes from Al₀.₂₅Ga₀.₇₅N into amorphous Si₃N₄, at its (0001) face, is 0.83 eV (19% of the latter layer's calculated gap) under one laboratory's measurement. For Si₃N₄ on the polar faces of Al₀.₂₅Ga₀.₇₅N, the HSE06 barrier for electrons from Al₀.₂₅Ga₀.₇₅N into amorphous Si₃N₄, at its (0001) face, is 0.70 eV (94%) over one laboratory's measurement. At the nitride's K centre (a dangling bond on Si with three N behind it), HSE06 had the neutral's spin on that Si, as measured, at 6 of 6 sites, and the measured negative U at 2 of 6 sites (with no value at 1). The mean of its two levels was 1.22 eV too low (27% of the gap). This is no independent check. "}], "members": [{"member": "0%: a dangling bond on N, backed by three Ga, with GaN", "note": "At mid-gap HSE06 has the charge −1 when bare, and 0 with the passivant.", "HSE06": 4.57, "HISS": 4.62, "r²SCAN": 4.42}, {"member": "25%: a dangling bond on N, backed by two Al and one Ga, with Al₀.₂₅Ga₀.₇₅N", "note": "At mid-gap HSE06 has the charge −1 when bare, and 0 with the passivant.", "HSE06": 4.41, "HISS": 4.46, "r²SCAN": 4.25}], "agreement": {"margin": 0.05, "all methods": {"on_each_member's_sign": {"agree": 2, "disagree": 0}, "on_each_pair's_order": {"agree": 1, "disagree": 0}}, "HISS against HSE06": {"on_each_member's_sign": {"agree": 2, "disagree": 0}, "on_each_pair's_order": {"agree": 1, "disagree": 0}, "mean_difference": 0.05, "mean_absolute_difference_as_percent_of_the_mean_size": 1.1, "mean_absolute_difference_in_changes_between_members_as_percent_of_their_mean_size": 0.0}, "r²SCAN against HSE06": {"on_each_member's_sign": {"agree": 2, "disagree": 0}, "on_each_pair's_order": {"agree": 1, "disagree": 0}, "mean_difference": -0.155, "mean_absolute_difference_as_percent_of_the_mean_size": 3.5, "mean_absolute_difference_in_changes_between_members_as_percent_of_their_mean_size": 6.2}}}, {"quantity": "the energy that passivation takes up, in eV, with atoms exchanged with their elements and the Fermi level at mid-gap in the material that each member names", "methods_and_checks": [{"for": ["0%: a dangling bond on N, backed by three Ga, with GaN"], "about": "Plane-wave PAW DFT, with waves that fade out about a cutoff of 510 eV and end at 561, the one k-point (¼, ¼, ¼) and 0.01 eV of Gaussian smearing. The meta-GGA r²SCAN and the screened hybrid HSE06 each relaxed all the atoms, at a fixed lattice. The learned potential PET-MAD proposed the forms. Each defect is in its lowest held charge, and a group such as OH is whole unless a note says otherwise. A layer's band edges are calculated apart, in the same functional on a k-mesh, and lined up by the potential at its inner atoms. They are the bulk material's, and lack a thin layer's confinement, though a monolayer's are those of the lone sheet. A crystal's have r²SCAN's shift from spin–orbit coupling, which nothing else has, and a glass's lie in the tails of its bands. Against 10 measured activation energies of H₂'s reaction with dangling bonds and of the H's loss, with zero-point terms, HSE06 was 0.35 eV off on average (16% of their size). That missed our marks, but beat predicting no change between like cases. The others' mean misses were: HISS 0.36 eV (17%), r²SCAN 0.39 eV (18%). At the Si and Ge of a channel, its barriers counted from H₂ in the gas were on average 0.33 eV too low (21%), and its energies to free an H atom 0.48 eV too high (18%). Some of the measured barriers count from H₂ dissolved in the oxide, which could move that first error by 0.1 eV (6%) either way. Those are all in Si, SiGe, SiC or SiO₂, and no other material's, passivant's or step's energy was checked. r²SCAN's anharmonic X–H stretches were on average 2.6% from 12 measured ones, some of them on free surfaces. That failed our check, as it did no better between like cases than predicting no change. Against 10 measured levels of dangling bonds at Si and SiC under SiO₂, HSE06 was 0.58 eV off on average (28% of the gap). That failed our check, as it did no better between like cases than predicting no change. On Si its +1/0 levels were on average 0.31 eV too low (28%), and its 0/−1 levels 0.13 eV too high (12%). On SiC those of a C adatom over a second-layer C, which may not be the measured centre, were 2.01 eV too high (62%). On the hollow site, which was tried afterwards, its +1/0 level was 0.43 eV too low (13%), and its 0/−1 level 0.92 eV too high (28%). Against 46 measured levels of main-group defects in bulk crystals, placed in the middle of such stacks' channels, HSE06 gave a value for 43, and was 0.13 eV off on average (7% of the gap). That missed our marks, but beat predicting no change between like cases. Against 24 measured levels of transition metals placed likewise, HSE06 was 0.18 eV off on average (13% of the gap). That passed our check. Against 9 measured levels in insulators, which are less surely assigned, HSE06 gave a value for 7, and was 0.54 eV off on average (8% of the insulator's calculated gap), mostly too low. That missed our marks, but beat predicting no change between like cases. Against 36 measured valence offsets at insulators, HSE06 was 0.73 eV off on average (36% of their size), mostly too low. That missed our marks, but beat predicting no change between like cases. HSE06's isotropic hyperfine couplings were a median of 22% from 9 measured ones. That missed our marks, but beat predicting no change between like cases. For Si₃N₄ on the polar faces of GaN, the HSE06 barrier for holes from amorphous Si₃N₄ into GaN, at its (0001) face, is 0.10 eV (23%) over the median of 4 laboratories' measurements, which span 1.6 eV. For Si₃N₄ on the polar faces of GaN, the HSE06 barrier for holes from GaN into amorphous Si₃N₄, at its (000-1) face, is 0.51 eV (11% of the latter layer's calculated gap) under the median of 2 laboratories' measurements. At the nitride's K centre (a dangling bond on Si with three N behind it), HSE06 had the neutral's spin on that Si, as measured, at 6 of 6 sites, and the measured negative U at 2 of 6 sites (with no value at 1). The mean of its two levels was 1.22 eV too low (27% of the gap). This is no independent check. "}, {"for": ["25%: a dangling bond on N, backed by two Al and one Ga, with Al₀.₂₅Ga₀.₇₅N"], "about": "Plane-wave PAW DFT, with waves that fade out about a cutoff of 510 eV and end at 561, the one k-point (¼, ¼, ¼) and 0.01 eV of Gaussian smearing. The meta-GGA r²SCAN and the screened hybrid HSE06 each relaxed all the atoms, at a fixed lattice. The learned potential PET-MAD proposed the forms. Each defect is in its lowest held charge, and a group such as OH is whole unless a note says otherwise. A layer's band edges are calculated apart, in the same functional on a k-mesh, and lined up by the potential at its inner atoms. They are the bulk material's, and lack a thin layer's confinement, though a monolayer's are those of the lone sheet. A crystal's have r²SCAN's shift from spin–orbit coupling, which nothing else has, and a glass's lie in the tails of its bands. Against 10 measured activation energies of H₂'s reaction with dangling bonds and of the H's loss, with zero-point terms, HSE06 was 0.35 eV off on average (16% of their size). That missed our marks, but beat predicting no change between like cases. The others' mean misses were: HISS 0.36 eV (17%), r²SCAN 0.39 eV (18%). At the Si and Ge of a channel, its barriers counted from H₂ in the gas were on average 0.33 eV too low (21%), and its energies to free an H atom 0.48 eV too high (18%). Some of the measured barriers count from H₂ dissolved in the oxide, which could move that first error by 0.1 eV (6%) either way. Those are all in Si, SiGe, SiC or SiO₂, and no other material's, passivant's or step's energy was checked. r²SCAN's anharmonic X–H stretches were on average 2.6% from 12 measured ones, some of them on free surfaces. That failed our check, as it did no better between like cases than predicting no change. Against 10 measured levels of dangling bonds at Si and SiC under SiO₂, HSE06 was 0.58 eV off on average (28% of the gap). That failed our check, as it did no better between like cases than predicting no change. On Si its +1/0 levels were on average 0.31 eV too low (28%), and its 0/−1 levels 0.13 eV too high (12%). On SiC those of a C adatom over a second-layer C, which may not be the measured centre, were 2.01 eV too high (62%). On the hollow site, which was tried afterwards, its +1/0 level was 0.43 eV too low (13%), and its 0/−1 level 0.92 eV too high (28%). Against 46 measured levels of main-group defects in bulk crystals, placed in the middle of such stacks' channels, HSE06 gave a value for 43, and was 0.13 eV off on average (7% of the gap). That missed our marks, but beat predicting no change between like cases. Against 24 measured levels of transition metals placed likewise, HSE06 was 0.18 eV off on average (13% of the gap). That passed our check. Against 9 measured levels in insulators, which are less surely assigned, HSE06 gave a value for 7, and was 0.54 eV off on average (8% of the insulator's calculated gap), mostly too low. That missed our marks, but beat predicting no change between like cases. Against 36 measured valence offsets at insulators, HSE06 was 0.73 eV off on average (36% of their size), mostly too low. That missed our marks, but beat predicting no change between like cases. HSE06's isotropic hyperfine couplings were a median of 22% from 9 measured ones. That missed our marks, but beat predicting no change between like cases. For Si₃N₄ on the polar faces of Al₀.₂₅Ga₀.₇₅N, the HSE06 barrier for holes from Al₀.₂₅Ga₀.₇₅N into amorphous Si₃N₄, at its (0001) face, is 0.83 eV (19% of the latter layer's calculated gap) under one laboratory's measurement. For Si₃N₄ on the polar faces of Al₀.₂₅Ga₀.₇₅N, the HSE06 barrier for electrons from Al₀.₂₅Ga₀.₇₅N into amorphous Si₃N₄, at its (0001) face, is 0.70 eV (94%) over one laboratory's measurement. At the nitride's K centre (a dangling bond on Si with three N behind it), HSE06 had the neutral's spin on that Si, as measured, at 6 of 6 sites, and the measured negative U at 2 of 6 sites (with no value at 1). The mean of its two levels was 1.22 eV too low (27% of the gap). This is no independent check. "}], "members": [{"member": "0%: a dangling bond on N, backed by three Ga, with GaN", "note": "At mid-gap HSE06 has the charge −1 when bare, and 0 with the passivant.", "HSE06": -2.31, "HISS": -2.36, "r²SCAN": -2.09}, {"member": "25%: a dangling bond on N, backed by two Al and one Ga, with Al₀.₂₅Ga₀.₇₅N", "note": "At mid-gap HSE06 has the charge −1 when bare, and 0 with the passivant.", "HSE06": -2.15, "HISS": -2.2, "r²SCAN": -1.92}], "agreement": {"margin": 0.05, "all methods": {"on_each_member's_sign": {"agree": 2, "disagree": 0}, "on_each_pair's_order": {"agree": 1, "disagree": 0}}, "HISS against HSE06": {"on_each_member's_sign": {"agree": 2, "disagree": 0}, "on_each_pair's_order": {"agree": 1, "disagree": 0}, "mean_difference": -0.05, "mean_absolute_difference_as_percent_of_the_mean_size": 2.2, "mean_absolute_difference_in_changes_between_members_as_percent_of_their_mean_size": 0.0}, "r²SCAN against HSE06": {"on_each_member's_sign": {"agree": 2, "disagree": 0}, "on_each_pair's_order": {"agree": 1, "disagree": 0}, "mean_difference": 0.225, "mean_absolute_difference_as_percent_of_the_mean_size": 10.1, "mean_absolute_difference_in_changes_between_members_as_percent_of_their_mean_size": 6.2}}}]}